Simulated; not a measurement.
{"formula": "CH4LiN3", "space_group": "P2_1/c", "property": "dielectric response", "method": {"name": "r²SCAN perturbation theory for the field, and r²SCAN+rVV10 finite displacements for the vibrations, at 0 K", "program": "dft"}, "notes": ["Harmonic stretches of bonds to H lie several per cent above the real ones.", "Any group that turns in the real crystal, and would add to the static permittivity, is held here in one orientation.", "The indices and the reflectance, at normal incidence, hold well below the gap and above the vibrations, and the polarisability is by Clausius and Mossotti's relation. A single permittivity is a mean over directions, and the single index and the reflectance follow from the mean electronic permittivity. The principal indices are listed lowest first, and the birefringence is their spread.", "Tensors have x along a and y in the plane of a and b, and a Born tensor is that of the atom at its site's listed position, with a row for each direction of the field. An element's sites are numbered in the structure's order.", "The listed frequencies are harmonic, at Γ and transverse, with each degenerate set given once. Stability away from Γ wasn't calculated.", "The remaining notes are on the crystal's structure and ground state.", "The gap in r²SCAN+rVV10 is typically 20 to 30% too narrow, by our tests."], "structure": {"cell": {"a": 7.145, "b": 4.473, "c": 8.98, "beta": 102.9}, "sites": [["Li", "4e", 0.1498, 0.1202, 0.4806], ["C", "4e", 0.2502, 0.6297, 0.699], ["N", "4e", 0.1184, 0.6593, 0.1554], ["N", "4e", 0.3136, 0.0131, 0.0803], ["N", "4e", 0.3194, 0.5487, 0.8437], ["H", "4e", 0.0889, 0.565, 0.251], ["H", "4e", 0.3163, 0.631, 0.4912], ["H", "4e", 0.4244, 0.1075, 0.3493], ["H", "4e", 0.4389, 0.1284, 0.1151]], "relaxed_in": "r²SCAN+rVV10", "starting_structure": "a measured one from the Crystallography Open Database"}, "values": {"static_permittivity": 4.52, "electronic_permittivity": 2.82, "ionic_permittivity": 1.7, "refractive_index": 1.68, "principal_refractive_indices": [1.646, 1.65, 1.744], "birefringence": 0.098, "reflectance_below_the_gap": 0.064, "electronic_polarisability_Å3_per_formula_unit": 6.31, "static_permittivity_tensor": [[4.12, 0, 0.35], [0, 4.76, 0], [0.35, 0, 4.7]], "electronic_permittivity_tensor": [[2.72, 0, 0.05], [0, 2.72, 0], [0.05, 0, 3.03]], "born_charges_e": [{"site": "Li", "mean": 1.03, "tensor": [[0.96, -0.05, 0.12], [-0.05, 1.01, -0.08], [0.02, 0.01, 1.12]]}, {"site": "C", "mean": 1.67, "tensor": [[1.3, -1.28, 0.14], [-1.12, 1.22, -0.24], [0.05, -0.36, 2.47]]}, {"site": "N1", "mean": -1.37, "tensor": [[-1.59, -0.6, -0.32], [-0.53, -1.52, -0.37], [-0.34, -0.39, -0.99]]}, {"site": "N2", "mean": -1.23, "tensor": [[-0.87, -0.36, 0.38], [-0.12, -1.16, 0.3], [0.25, 0.23, -1.66]]}, {"site": "N3", "mean": -1.43, "tensor": [[-1.0, -0.02, -0.42], [-0.14, -1.09, 0.41], [-0.12, 0.14, -2.2]]}, {"site": "H1", "mean": 0.23, "tensor": [[0.37, 0.04, 0.06], [0.01, 0.33, 0.04], [0.02, 0, 0.01]]}, {"site": "H2", "mean": 0.52, "tensor": [[0.21, 0.12, -0.09], [0.14, 0.49, -0.26], [0, -0.42, 0.85]]}, {"site": "H3", "mean": 0.2, "tensor": [[0.18, -0.14, 0.09], [-0.16, 0.2, 0.09], [0, 0.05, 0.22]]}, {"site": "H4", "mean": 0.38, "tensor": [[0.45, 0.25, 0.05], [0.12, 0.52, -0.03], [0.12, 0.03, 0.18]]}], "infrared_active_frequencies_cm-1": [110, 116, 153, 169, 208, 221, 244, 262, 274, 405, 414, 421, 424, 460, 471, 581, 586, 602, 631, 640, 661, 721, 761, 768, 822, 825, 840, 939, 955, 996, 1013, 1187, 1213, 1240, 1248, 1266, 1276, 1468, 1488, 1584, 1589, 1645, 1647, 3155, 3187, 3410, 3417, 3445, 3447, 3468, 3470], "permittivity_that_each_adds": [0.02, 0.01, 0.04, 0.13, 0.01, 0.01, 0.04, 0.12, 0.03, 0.03, 0.19, 0.13, 0.02, 0.23, 0.0, 0.11, 0.01, 0.01, 0.01, 0.0, 0.09, 0.04, 0.0, 0.0, 0.01, 0.01, 0.03, 0.02, 0.04, 0.01, 0.01, 0.01, 0.01, 0.05, 0.01, 0.01, 0.03, 0.0, 0.04, 0.02, 0.05, 0.0, 0.01, 0.02, 0.0, 0.0, 0.01, 0.0, 0.0, 0.0, 0.0], "other_optical_frequencies_cm-1": [111, 123, 144, 152, 183, 184, 202, 208, 209, 217, 253, 254, 383, 394, 419, 420, 498, 510, 588, 590, 592, 632, 636, 673, 715, 757, 765, 809, 824, 856, 893, 903, 987, 997, 1190, 1202, 1235, 1245, 1284, 1288, 1456, 1514, 1588, 1620, 1704, 1704, 3162, 3186, 3399, 3403, 3445, 3447, 3468, 3471], "highest_polar_longitudinal_frequency_cm-1": 3472}, "ground_state": {"method": "r²SCAN+rVV10", "program": "dft", "energy_above_hull_meV_per_atom": 10, "magnetic_order": "none"}, "notes_on_the_results": {"notes": ["Light that passes straight through the layers has indices of 1.650 and 1.730, which differ by 0.080.", "For a field straight across the layers the static permittivity is 4.30. Of the 1.70 that the ions add to the mean permittivity, 0.23 comes from the vibration at 460 cm⁻¹ (kinetic energy 82% Li and 13% N) and 0.19 from that at 414 cm⁻¹ (85% Li and 11% N). The lowest vibration that adds 0.1 or more is at 169 cm⁻¹ (75% N and 14% C), and adds 0.13. The polar vibrations' mean frequency, weighted by what each adds and taken over inverse squares, is 366 cm⁻¹. That leaves out those under 169 cm⁻¹, which together add only 0.07.", "The lowest optical vibration's kinetic energy is 74% N and 15% Li, and the highest one's 94% H.", "The structure's symmetry forbids piezoelectricity."], "on_the_method": {"known_error": "In our tests against measurements, in r²SCAN, electronic permittivities of main-group and closed-shell compounds were typically 4% too high (65 crystals), and static ones under 20 were 4% off (85, mostly measured at room temperature), but no tested crystal was molecular or hydrogen-bonded."}}, "run_times": {"this_property": ["r²SCAN+rVV10 finite-difference Γ-point phonons with their ground state (36 atoms, 36 k-points): 2.4 min on 16 vCPUs (AMD EPYC).", "r²SCAN DFPT permittivity and Born charges with their ground state (36 atoms, 36 k-points, further k-points of its own for the field's response): 15 s on 16 vCPUs (AMD EPYC).", "Together these used 42 vCPU-minutes."]}}